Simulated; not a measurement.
{"formula": "CoNi2", "space_group": "Immm", "property": "phonon-limited electrical resistivity", "method": {"name": "Harmonic phonons and their coupling to each spin's electrons by linear response in PBEsol, without spin–orbit coupling, and then the Boltzmann equation with the spins held in the ground state's order, whose result our own script scales to the converged plasma energies", "program": "dft", "known_error": "It leaves out magnons and disorder of the spins, and in our tests it gave 0.24 to 0.79 times the measured resistivities of seven magnets that are ordered at 300 K, and Fe's current a polarisation of 21%, against 77% measured in a film (arXiv:2412.20531)."}, "notes": ["Its metals are perfectly ordered here, and a real alloy of them may not be. The resistivity is the ordered model's. Scattering by disorder is left out, and can far outweigh the phonons', so the disordered alloy's may be many times higher.", "The mesh of phonons stands for a supercell 12 Å wide.", "The resistivity that is given without an axis is the inverse of the conductivity's mean over directions, any mean free path is a mean too, and each plasma energy a root mean square.", "Magnons and disorder of the spins are left out. They add to the resistivity and mix the two spins' currents, the more so the nearer the ordering temperature is, which isn't calculated here.", "A magnet's phonons are interpolated plainly, with no correction from the mesh for the Fermi surface, which can put λ a fifth or more off.", "These numbers are for spins that are held in order, which can itself make directions differ. If the real crystal orders only below 300 K, or not at all, then at 300 K its current isn't polarised, and any disordered moments may scatter more than the phonons do.", "It's in PBEsol since we don't run r²SCAN's linear response on magnets.", "The remaining notes are on the crystal's structure and ground state.", "r²SCAN puts the magnetic metals Cr, Fe and Co too low in energy beside many of their compounds, so one that has been made can seem unstable, most of all where that element is among its competing phases.", "r²SCAN can give a metal moments that are too large, or that the real one lacks, and can choose the wrong order."], "caution": "Some of these results are doubtful; see the notes after them.", "values": {"resistivity_300K_microohm_cm": 1.8, "resistivity_by_axis_300K_microohm_cm": {"a": 1.7, "b": 1.9, "c": 1.9}, "current_weighted_mean_free_path_300K_nm": 74, "currents_spin_polarisation_towards_the_majority_percent": 88, "largest_size_of_that_polarisation_along_any_direction_percent": 92, "carriers_by_spin": {"majority": {"plasma_energy_eV": 5.3, "states_at_fermi_level_per_eV_per_atom": 0.16, "electron_phonon_coupling_lambda": 0.057, "transport_electron_phonon_coupling": 0.055}, "minority": {"plasma_energy_eV": 3.4, "states_at_fermi_level_per_eV_per_atom": 0.64, "electron_phonon_coupling_lambda": 0.29, "transport_electron_phonon_coupling": 0.34}}}, "structure": {"cell": {"a": 2.444, "b": 3.525, "c": 7.354}, "sites": [["Co", "2a", 0, 0, 0], ["Ni", "4i", 0, 0, 0.334]], "relaxed_in": "r²SCAN", "starting_structure": "a calculated one from the Alexandria database"}, "ground_state": {"method": "r²SCAN", "program": "dft", "energy_above_hull_meV_per_atom": 6, "magnetic_order": "ferromagnetic"}, "notes_on_the_results": {"notes": ["The values aren't for the structure given, but for the one to which it relaxes again in PBEsol, where its volume is 1.7% smaller. The moments within its atoms' spheres are 13% below the ground state's, and its net moment is 2.93 μB per formula unit, against the ground state's 3.27.", "The current is shared between the spins by Ziman's formula, as if only phonons scattered, and no collision flipped a spin. Its polarisation is then +88% in the mean over directions, and runs from +82% to +92% with the direction.", "Any mean free path isn't scaled to the converged plasma energies, and its convergence wasn't checked. With an eighth of the points on the mesh for the Fermi surface, the resistivity differs by up to 3%. For any spin that carries much of the current, the full mesh's density of states is within 3% of the converged one. The phonons' own mesh wasn't refined. At q = (0, 0.5, 0.5) and q = (0.5, 0.5, 0) in the reciprocal axes of the cell that is given, where a distortion would double the primitive cell, the phonons are merely interpolated, so an instability there could be missed."]}, "run_times": {"this_property": ["PBEsol single point (3 atoms, 320 k-points, spin-polarised): 4 s on 4 vCPUs (AMD EPYC).", "PBEsol relaxation (3 atoms, 1,125 k-points, spin-polarised, 6 steps): 11 s on 4 vCPUs (AMD EPYC).", "PBEsol relaxation (3 atoms, 6,561 k-points, spin-polarised, 6 steps): 17 s on 16 vCPUs (Intel Xeon).", "PBEsol DFPT electron–phonon coupling with its ground state and Boltzmann resistivity (3 atoms, 1,296 k-points, 48-point q-mesh, 24,576-point fine k- and q-mesh, spin-polarised): 35 min on 60 vCPUs (Intel Xeon).", "Together these used 35 vCPU-hours."]}}